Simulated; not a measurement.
{"formula": "Mg3Ni20B6", "space_group": "Fm-3m", "property": "relaxed structure and formation energy", "method": {"name": "r²SCAN", "program": "dft", "known_error": "On alloys and other crystals with few anions or none in our tests, it missed measured formation enthalpies by 0.05 eV per atom and volumes by 1.5% on average. Its competing phases and elements may have used one too. Put on one zero, their energies agreed within 0.13 meV per atom in nine of ten, but about one magnetic run in fifty ended in another state."}, "notes": ["A learned potential took the relaxation's first steps, and DFT finished it. No distortion of lower symmetry was looked for, except any that an order of spins or orbitals brings, so the crystal may be unstable against one.", "The hull is built from a list of measured and predicted phases of these elements, in the same method. Most of those were relaxed by a learned potential and then loosely by DFT, which in a few left the potential's cell as it was.", "In our tests the cohesive energies of 22 transition metals missed by 0.4 eV per atom on average, and a compound carries its elements' errors in proportion.", "The states at the Fermi level are averaged over about 0.1 eV.", "A label such as Mg1 counts that element's sites, in the structure's order.", "The formation energy is relative to hcp Mg, ferromagnetic fcc Ni and α-rhombohedral B.", "Our list of phases has no other structure of this formula, so none was compared."], "values": {"formation_energy_eV_per_atom": -0.289, "energy_above_hull_meV_per_atom": 0, "cohesive_energy_eV_per_atom": 4.96, "band_gap_eV": 0.0, "states_at_fermi_level_per_eV_per_atom": 0.46, "unenhanced_sommerfeld_coefficient_mJ_per_K2_per_mol_of_atoms": 1.09, "density_g_per_cm3": 7.6, "volume_Å3_per_atom": 9.88, "magnetic_order": "none", "dimensions_of_bonding": 3, "is_polar": false, "nearest_neighbours_Å": {"Ni–B": 2.07, "Mg–Ni": 2.45}, "neighbours": {"Mg1": "12 Ni at 2.52 Å", "Mg2": "16 Ni (4 at 2.45 and 12 at 2.87 Å)", "Ni1": "3 B at 2.08 Å, 9 Ni (3 at 2.40 and 6 at 2.62 Å) and 1 Mg at 2.45 Å", "Ni2": "2 B at 2.07 Å (151° apart), 9 Ni (1 at 2.36, 4 at 2.52 and 4 at 2.62 Å) and 3 Mg (1 at 2.52 and 2 at 2.87 Å)", "B": "8 Ni (4 at 2.07 and 4 at 2.08 Å) [BNi₈ square antiprism]"}, "lowest_mixture_of_other_formulas": [{"formula": "Mg2Ni21B6", "space_group": "Fm-3m", "share_of_atoms": 0.786, "formation_energy_eV_per_atom": -0.269, "structure_is_from": "Alexandria"}, {"formula": "Mg3Ni7B2", "space_group": "R-3m", "share_of_atoms": 0.163, "formation_energy_eV_per_atom": -0.296, "structure_is_by_analogy": true}, {"formula": "MgNi3B2", "space_group": "P6_422", "share_of_atoms": 0.052, "formation_energy_eV_per_atom": -0.393, "structure_is_from": "the Materials Project"}], "energy_above_that_mixture_meV_per_atom": -10}, "measured": ["Measured at an unlisted temperature: a = 10.569 Å (Zeitschrift für Metallkunde 54, 640, 1963; COD 1510752). The relaxed volume is 2.9% smaller. In the measured cell, the relaxed fractional coordinates put every atom within 0.07 Å of its measured place.", "Measured: volume 10.18 Å³/atom (diffraction)."], "structure": {"cell": {"a": 10.465}, "sites": [["Mg", "4a", 0, 0, 0], ["Mg", "8c", 0.25, 0.25, 0.25], ["Ni", "32f", 0.3854, 0.3854, 0.3854], ["Ni", "48h", 0, 0.1703, 0.1703], ["B", "24e", 0.2708, 0, 0]], "relaxed_in": "r²SCAN", "before_relaxation": {"source": "a measured one from the Crystallography Open Database", "space_group": "Fm-3m", "cell": {"a": 10.569}, "sites": [["Mg", "4a", 0, 0, 0], ["Mg", "8c", 0.25, 0.25, 0.25], ["Ni", "32f", 0.382, 0.382, 0.382], ["Ni", "48h", 0, 0.168, 0.168], ["B", "24e", 0.275, 0, 0]]}}, "notes_on_the_results": {"notes": ["The relaxed crystal is itself among the listed phases, one from the Materials Project, and the Materials Project or the COD lists a sample in its space group.", "No lower state came from starting with parallel spins."]}, "run_times": {"relaxation_and_ground_state": ["r²SCAN single point, 4 runs (29 atoms): from 13 s (5×5×5 k-mesh, light settings) to 33 s (5×5×5 k-mesh, spin-polarised, light settings) on 4 vCPUs (AMD EPYC), summing to 83 s.", "r²SCAN single point (29 atoms, 7×7×7 k-mesh): 14 s on 16 vCPUs (AMD EPYC).", "r²SCAN relaxation (29 atoms, 5×5×5 k-mesh, 6 steps): 11 s on 16 vCPUs (AMD EPYC).", "r²SCAN single point with band energies (29 atoms, 6×6×6 k-mesh, bands at 47 k-points): 19 s on 16 vCPUs (AMD EPYC).", "Together these used 17 vCPU-minutes."]}}